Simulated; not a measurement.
{"formula": "Y2Au7Al12", "space_group": "P-3", "property": "plasma frequency and Fermi velocity", "method": {"name": "r²SCAN", "program": "The DFT code and BoltzTraP2 26.3.1", "known_error": "In our tests on 28 metals, its plasma frequencies missed the measured ones by 13% in the median and were mostly too high, most of all in the magnets Fe and FeSn, at 1.7 and 2.6 times the measured."}, "notes": ["BoltzTraP2 interpolated the bands from 2042 irreducible k-points. The sums over the Fermi surface are at 300 K, without spin–orbit coupling. The plasma frequency is Drude's, unscreened. All electrons are taken to have one mean free path λ, which isn't calculated. Correlations that make electrons heavier are left out."], "values": {"plasma_frequency_eV": 3.97, "rms_fermi_velocity_1e5_m_per_s": 5.99, "resistivity_times_mean_free_path_1e-16_ohm_m2": 20.0, "lowest_plasma_frequency_eV": 3.34, "highest_plasma_frequency_eV": 5.0, "resistivity_times_mean_free_path_along_best_axis_1e-16_ohm_m2": 13.6, "resistivity_times_mean_free_path_along_worst_axis_1e-16_ohm_m2": 26.3}, "structure": {"cell": {"a": 10.461, "c": 4.023}, "sites": [["Y", "2d", "1/3", "2/3", 0.2345], ["Au", "1a", 0, 0, 0], ["Au", "6g", 0.1255, 0.4152, 0.7356], ["Al", "6g", 0.0507, 0.6161, 0.751], ["Al", "6g", 0.1117, 0.8448, 0.2354]], "relaxed_in": "r²SCAN", "starting_structure": "a calculated one from the Alexandria database"}, "ground_state": {"method": "r²SCAN", "program": "dft", "energy_above_hull_meV_per_atom": 62, "magnetic_order": "none"}, "notes_on_the_results": {"notes": ["The plasma frequency is 3.34 eV in the ab plane and 5.00 along c, with a root mean square of 3.97. On their own k-mesh, these sums have 0.31 states per eV and atom at the Fermi level.", "The resistivity times λ is 26.3 × 10⁻¹⁶ Ω m² in the ab plane and 13.6 along c, with a harmonic mean of 20.0."]}, "run_times": {"this_property": ["r²SCAN single point with band energies, 11 runs (21 atoms, 144 k-points): from 18 s (bands at 271 k-points) to 70 s (bands at 680 k-points) on 16 vCPUs, summing to 6.5 min.", "BoltzTraP2, band interpolation and Boltzmann transport, 5 runs (21 atoms): from 5 s (10 bands, 50 irreducible k-points) to 30 s (10 bands, 2,042 irreducible k-points) on 4 vCPUs (AMD EPYC), summing to 58 s.", "Together these used 1.8 vCPU-hours."]}}